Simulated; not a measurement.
{"formula": "CuMgVO4", "space_group": "Cmcm", "property": "Seebeck coefficient against doping and temperature", "of": {"carriers": "holes"}, "method": {"name": "Boltzmann equation at a constant relaxation time, on HSE06's bands with spin–orbit coupling, as our own script fitted them to its levels and r²SCAN's", "program": "The DFT code and BoltzTraP2 26.3.1"}, "notes": ["BoltzTraP2 interpolated the bands from 196 k-points that symmetry leaves distinct, and misses further points near the edges by about 3 meV.", "Each mass is that of one parabolic band with as many holes and the same conductivity or Seebeck coefficient.", "The values without an axis are for grains of all orientations side by side.", "While one sign of carrier conducts, the coefficient depends on how the relaxation time changes with energy, and not on its length. The second set of values has scattering in proportion to the density of states, which in doped crystals missed measurements by more, nearly always falling short, and sometimes had the wrong sign.", "Doping only moves the Fermi level in the static crystal's bands, which is crude at 10²¹ per cm³. Phonon drag and polarons are left out, and whether the crystal can be so doped or so heated isn't calculated.", "The remaining notes are on the crystal's structure and ground state.", "r²SCAN binds monovalent Cu in oxides too weakly against divalent Cu and the metal, by about 0.1 eV for each Cu atom in our test against measurement. So it makes Cu₂O unstable against CuO and Cu, though the real one is stable.", "r²SCAN puts Cu's and Ag's filled d levels too high, so such a compound's gap is typically 0.8 to 1.5 eV too narrow, and can close."], "caution": "Some of these results are doubtful; see the notes after them.", "structure": {"cell": {"a": 5.7, "b": 8.624, "c": 6.246}, "sites": [["Cu", "4c", 0, 0.3362, 0.25], ["Mg", "4a", 0, 0, 0], ["V", "4c", 0, 0.6436, 0.25], ["O", "8f", 0, 0.2412, 0.5299], ["O", "8g", 0.2479, 0.0231, 0.25]], "relaxed_in": "r²SCAN", "starting_structure": "a calculated one from the Materials Project"}, "values": {"net_doping_per_cm3": [1e+18, 1e+19, 1e+20, 1e+21], "seebeck_coefficient_microvolt_per_K": {"300 K": [752, 554, 359, 181], "600 K": [830, 631, 433, 236], "900 K": [857, 658, 460, 261]}, "seebeck_coefficient_with_scattering_by_density_of_states_microvolt_per_K": {"300 K": [655, 457, 266, 124], "600 K": [789, 591, 394, 212], "900 K": [838, 639, 441, 247]}, "seebeck_coefficient_by_axis_microvolt_per_K": {"a": {"300 K": [775, 577, 382, 200], "600 K": [845, 646, 448, 250], "900 K": [866, 668, 469, 269]}, "b": {"300 K": [754, 556, 361, 186], "600 K": [834, 636, 438, 241], "900 K": [858, 660, 461, 262]}, "c": {"300 K": [744, 546, 351, 171], "600 K": [821, 623, 424, 228], "900 K": [852, 653, 455, 256]}}, "conductivity_over_relaxation_time_1e18_per_ohm_m_s": {"300 K": [0.0098, 0.098, 0.97, 9.1], "600 K": [0.0084, 0.084, 0.84, 8.1], "900 K": [0.0073, 0.073, 0.73, 7.1]}, "conductivity_over_relaxation_time_by_axis_1e18_per_ohm_m_s": {"a": {"300 K": [0.0041, 0.041, 0.41, 4.2], "600 K": [0.0042, 0.042, 0.42, 4.2], "900 K": [0.0039, 0.039, 0.39, 3.8]}, "b": {"300 K": [0.01, 0.1, 1.0, 9.5], "600 K": [0.009, 0.09, 0.9, 8.8], "900 K": [0.008, 0.08, 0.8, 7.8]}, "c": {"300 K": [0.015, 0.15, 1.5, 14], "600 K": [0.012, 0.12, 1.2, 11], "900 K": [0.01, 0.1, 1.0, 9.8]}}, "fermi_level_below_the_valence_band_top_eV": {"300 K": [-0.15, -0.09, -0.03, 0.04], "600 K": [-0.37, -0.25, -0.13, -0.01], "900 K": [-0.61, -0.43, -0.25, -0.06]}, "conductivity_mass_in_electron_masses": {"300 K": [2.9, 2.9, 2.9, 3.1], "600 K": [3.4, 3.4, 3.4, 3.5], "900 K": [3.8, 3.8, 3.8, 3.9]}, "seebeck_mass_in_electron_masses": {"300 K": [7.4, 7.4, 7.5, 8.1], "600 K": [6.7, 6.8, 6.7, 6.5], "900 K": [5.5, 5.5, 5.5, 5.3]}, "highest_power_factor_over_relaxation_time_1e10_W_per_m_K2_s": {"300 K": 30, "600 K": 45, "900 K": 48}, "doping_at_that_power_factor_per_cm3": {"300 K": 1e+21, "600 K": 1e+21, "900 K": 1e+21}, "seebeck_coefficient_at_that_power_factor_microvolt_per_K": {"300 K": 181, "600 K": 236, "900 K": 261}, "gap_of_these_bands_eV": 2.62}, "ground_state": {"method": "r²SCAN", "program": "dft", "energy_above_hull_meV_per_atom": 19, "magnetic_order": "none"}, "notes_on_the_results": {"notes": ["The bands are r²SCAN's, corrected by a fit to HSE06's own levels at 42 k-points. Near the edges the fit misses a point that is left out of it by about 4 meV, on average.", "The bands have a gap of 2.62 eV, against a gap of 1.34 eV in r²SCAN with spin–orbit coupling.", "Within 0.3 eV of their top, the valence bands have maxima at a point near k = (0.04, 0.99, 0.43) (2 valleys). Here k is in the reciprocal axes of the conventional cell. Valleys with a barrier of under 15 meV between them count as one.", "The highest power factor is sought among the dopings of 10¹⁷ to 10²¹ per cm³ that give the coefficient the carriers' own sign, and leave the Fermi level within 0.5 eV of the gap. At 300, 600 and 900 K it is still rising at one of those limits."], "on_the_method": {"known_error": "In our only tests with gaps over 1 eV in r²SCAN, on three oxides and TiCoSb, whose gaps reach 2.2 eV, it fell short of all 14 measured coefficients, typically by a third."}}, "run_times": {"this_property": ["r²SCAN+SOC single point with band energies, 6 runs (14 atoms, 60 k-points): from 9 s (bands at 12 k-points) to 22 s (bands at 73 k-points) on 16 vCPUs (AMD EPYC), summing to 90 s.", "Gaussian-process model of a hybrid's correction to the bands, 3 runs: 2 to 3 s each on 4 vCPUs (AMD EPYC), summing to 8 s.", "HSE06+SOC single point with band energies, 2 runs (14 atoms, 36 k-points, light settings): 2.0 min (bands at 12 k-points) and 2.1 min (bands at 18 k-points) on 16 vCPUs (AMD EPYC).", "BoltzTraP2, band interpolation and Boltzmann transport (14 atoms, 12 bands, 196 irreducible k-points): 11 s on 4 vCPUs (AMD EPYC).", "BoltzTraP2, band interpolation and search for valleys (14 atoms, 12 bands, 196 irreducible k-points): 6 s on 4 vCPUs (AMD EPYC).", "Together these used 93 vCPU-minutes."]}}